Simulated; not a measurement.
{"formula": "LiCm2HO3", "space_group": "Immm", "property": "Bader charges", "method": {"name": "r²SCAN, with Bader's analysis of the density", "program": "our DFT code", "known_error": "In our tests on over 100 crystals, our DFT code's and VASP's mean charges of an element differed by 0.01 e in the median, and by about 0.3 e at most, in perchlorates, where our DFT code's match a calculation with all the electrons."}, "notes": ["A Bader charge is not an oxidation state: in a salt it's usually smaller, and in an alloy it also counts how the atoms share the space.", "Our own script averages the atoms' charges, and gives any maximum of the density on a bond between two like atoms of a non-metal or metalloid to those atoms.", "The values leave out spin–orbit coupling.", "The remaining notes are on the crystal's structure and ground state.", "Nearly all the compounds of Cm from which the hull is built are copies of like elements' compounds, so a missing competing phase is likelier than usual.", "The gap in r²SCAN is typically 20 to 30% too narrow, by our tests.", "With spin–orbit coupling a gap in r²SCAN is usually too narrow, so it needn't be nearer the real one than the gap without.", "r²SCAN can choose the wrong magnetic order, or give one to a crystal that really has none."], "values": {"mean_charges_e": {"Li": 0.87, "Cm": 2.01, "O": -1.4, "H": -0.67}, "mean_basin_volumes_Å3": {"Li": 2.5, "Cm": 16.4, "O": 12.3, "H": 6.9}}, "structure": {"cell": {"a": 3.463, "b": 3.664, "c": 12.486}, "sites": [["Li", "2a", 0, 0, 0], ["Cm", "4i", 0, 0, 0.3641], ["O", "2d", 0.5, 0, 0.5], ["O", "4i", 0, 0, 0.1764], ["H", "2b", 0, 0.5, 0.5]], "relaxed_in": "r²SCAN", "starting_structure": "a calculated one, made by putting other elements into a structure from the Materials Project or the Crystallography Open Database, with its cell estimated from like compounds, by learned potentials and a fit to DFT's volumes"}, "ground_state": {"method": "r²SCAN", "program": "our DFT code", "energy_above_hull_meV_per_atom": 9, "magnetic_order": "antiferromagnetic"}, "run_times": {"this_property": ["Our DFT code, r²SCAN single point with Bader charges (7 atoms, 480 k-points, spin-polarised): 24 s on 4 vCPUs (AMD EPYC)."]}}